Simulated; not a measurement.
{"formula": "LaCoNiAs2", "space_group": "I-4m2", "property": "relaxed structure and formation energy", "method": {"name": "r²SCAN", "program": "dft", "known_error": "On magnetic metals in our tests, it missed measured formation enthalpies by 0.08 eV per atom and volumes by 2% on average. Its competing phases and elements may have used any of our builds. Put on one zero, their energies agreed within 0.13 meV per atom in nine of ten, but about one magnetic run in fifty ended in another state."}, "notes": ["A learned potential took the relaxation's first steps, and DFT finished it. No distortion of lower symmetry was looked for, except any that an order of spins or orbitals brings, so the crystal may be unstable against one.", "In our tests the cohesive energies of 22 transition metals missed by 0.4 eV per atom on average, and a compound carries its elements' errors in proportion.", "The states at the Fermi level are averaged over about 0.1 eV.", "r²SCAN puts the magnetic metals Cr, Fe and Co too low in energy beside many of their compounds, so one that has been made can seem unstable, most of all where that element is among its competing phases. In our tests, the formation energies of CoSb, Co₂P, Zr₂Co, HfCo₂, FeGe, FeSi and Cr₃Si lay about 0.1 to 0.2 eV per atom above measured ones, but those of Pt's alloys with Cr or Fe (CrPt₃, FePt, FePt₃ and Fe₃Pt) lay about as far below.", "r²SCAN can give a metal moments that are too large, or that the real one lacks, and can choose the wrong order."], "structure": {"cell": {"a": 4.005, "c": 11.006}, "sites": [["La", "2a", 0, 0, 0], ["Co", "2c", 0, 0.5, 0.25], ["Ni", "2d", 0, 0.5, 0.75], ["As", "4e", 0, 0, 0.3618]], "relaxed_in": "r²SCAN", "before_relaxation": {"source": "a calculated one from the Alexandria database", "space_group": "I-4m2", "cell": {"a": 4.04, "c": 10.835}, "sites": [["La", "2a", 0, 0, 0], ["Co", "2c", 0, 0.5, 0.25], ["Ni", "2d", 0, 0.5, 0.75], ["As", "4e", 0, 0, 0.3632]]}}, "values": {"formation_energy_eV_per_atom": -0.834, "energy_above_hull_meV_per_atom": 43, "cohesive_energy_eV_per_atom": 4.64, "band_gap_eV": 0.0, "states_at_fermi_level_per_eV_per_atom": 0.5, "unenhanced_sommerfeld_coefficient_mJ_per_K2_per_mol_of_atoms": 1.18, "density_g_per_cm3": 7.65, "volume_Å3_per_atom": 17.65, "magnetic_order": "antiferromagnetic", "kind_of_order_is_decided_in_this_method": true, "net_moment_μB_per_formula_unit": 0.0, "dimensions_of_bonding": 3, "is_polar": false, "nearest_neighbours_Å": {"Co–As": 2.35, "Ni–As": 2.35, "La–As": 3.21}, "neighbours": {"La": "8 As at 3.21 Å, 4 Co at 3.40 Å, 4 Ni at 3.40 Å and 4 La at 4.00 Å [distorted LaAs₈ cube; 2 more As at 3.98 Å]", "Co": "4 As at 2.35 Å, 4 Ni at 2.83 Å and 4 La at 3.40 Å [CoAs₄ tetrahedron, angles 106 to 117°]", "Ni": "4 As at 2.35 Å, 4 Co at 2.83 Å and 4 La at 3.40 Å [NiAs₄ tetrahedron, angles 106 to 117°]", "As": "2 Co at 2.35 Å, 2 Ni at 2.35 Å and 4 La at 3.21 Å"}, "lowest_mixture_of_other_formulas": [{"formula": "LaNi2As2", "space_group": "Pnma", "share_of_atoms": 0.5, "formation_energy_eV_per_atom": -0.936, "structure_is_from": "our own calculations"}, {"formula": "LaAs", "space_group": "Fm-3m", "share_of_atoms": 0.2, "formation_energy_eV_per_atom": -1.838, "structure_is_from": "the Materials Project"}, {"formula": "CoAs2", "space_group": "P2_1/c", "share_of_atoms": 0.15, "formation_energy_eV_per_atom": -0.277, "structure_is_from": "the Materials Project"}, {"formula": "Co", "share_of_atoms": 0.15}], "energy_above_that_mixture_meV_per_atom": 43}, "notes_on_the_results": {"notes": ["The hull is built from a list of measured and predicted phases of these elements, in the same method. Most of those were relaxed by a learned potential and then loosely by DFT, which in a few left the potential's cell as it was. Where a further search of such a phase's structure and magnetic order ended lower and lowers the hull, that result counts.", "Through its 8 As, La shares faces with 4 La, edges with 4 La, 4 Co and 4 Ni, and corners with 8 Co and 8 Ni. Through its 4 As, Co shares edges with 4 La and 4 Ni, and corners with 8 La and 4 Co (Co–As–Co 117°). Through its 4 As, Ni shares edges with 4 La and 4 Co, and corners with 8 La and 4 Ni (Ni–As–Ni 117°).", "The formation energy is relative to double hcp La, ferromagnetic fcc Co (lower in r²SCAN than its usual form), ferromagnetic fcc Ni and black As (not its usual form).", "Another structure of this formula, one from OQMD in space group P4/nmm, lies 1 meV per atom above the crystal, which counts as a tie, and its volume is about 5% smaller."]}, "run_times": {"relaxation_and_ground_state": ["The learned potential PET-OMat, first guess at the structure, which DFT may not use (5 atoms): 12 s on 4 vCPUs (AMD EPYC).", "r²SCAN single point, 9 runs: from 10 s (5 atoms, 128 k-points, spin-polarised) to 54 s (10 atoms, 486 k-points, spin-polarised) on 4 vCPUs (Intel Xeon), summing to 4.0 min.", "r²SCAN single point, 3 runs (spin-polarised, light settings): from 8 s (10 atoms, 288 k-points) to 24 s (20 atoms, 128 k-points) on 16 vCPUs, summing to 53 s.", "r²SCAN relaxation (5 atoms, 512 k-points, spin-polarised, 5 steps): 36 s on 4 vCPUs (Intel Xeon).", "r²SCAN relaxation, 3 runs (spin-polarised): from 7 s (5 atoms, 512 k-points, 2 steps) to 12 s (10 atoms, 486 k-points, 5 steps) on 16 vCPUs (AMD EPYC), summing to 30 s.", "r²SCAN single point with band energies (10 atoms, 486 k-points, bands at 126 k-points, spin-polarised): 13 s on 16 vCPUs (AMD EPYC).", "Together these used 45 vCPU-minutes."]}}